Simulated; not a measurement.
{"formula": "ZnFe2(SeO3)4", "space_group": "Pc", "property": "refractive index and optical absorption", "method": {"name": "r²SCAN+U by independent particles, moved to HSE06's gap, without excitons, local fields, phonons or spin–orbit coupling", "program": "dft", "known_error": "We have no test on magnets, and in our tests on 54 other crystals with direct gaps over 1.2 eV, it missed the refractive index measured below the gap by 3% on average."}, "notes": ["In a magnet one shift for all transitions is crude, and those within an ion's own shell, which colour many such crystals, are missing.", "The onsets share the error of HSE06's gap. In our tests on 44 magnetic insulators of 3d metals, HSE06 missed the measured gap, mostly an edge of absorption, by 0.7 eV on average, and was usually too wide.", "Coordinates of k are in the reciprocal axes of the conventional cell.", "The remaining notes are on the crystal's structure and ground state.", "In our tests on oxides, the gap in r²SCAN with a U missed measured ones by 0.5 eV on average, and was about as often too wide as too narrow.", "r²SCAN+U can choose the wrong magnetic order, or give one to a crystal that really has none."], "values": {"refractive_index_at_long_wavelengths": 1.95, "electronic_permittivity": 3.8, "refractive_index_at_589_nm": 2.02, "refractive_index_at_589_nm_by_polarisation": {"at 26° from c": 2.0, "along b": 2.01, "at 23° from a": 2.04}, "birefringence_at_long_wavelengths": 0.032, "birefringence_at_589_nm": 0.033, "abbe_number": 18, "onset_of_direct_absorption_at_1_per_μm_eV": 3.51, "onset_above_band_gap_eV": 0.03, "onset_of_direct_absorption_at_10_per_μm_eV": 3.69, "direct_absorption_at_589_nm_per_μm": 0, "efficiency_of_an_ideal_solar_cell_0.5_μm_thick_by_direct_absorption_percent": 1.2}, "structure": {"cell": {"a": 8.223, "b": 8.033, "c": 8.091, "beta": 92.26}, "sites": [["Zn", "2a", 0.0002, 0.0997, -0.0005], ["Fe", "2a", 0.1629, 0.2621, 0.4055], ["Fe", "2a", 0.6539, 0.2367, 0.8989], ["Se", "2a", 0.3408, 0.0685, 0.1081], ["Se", "2a", 0.4835, 0.4419, 0.5748], ["Se", "2a", 0.7485, 0.1798, 0.3203], ["Se", "2a", 0.9722, 0.4026, 0.7066], ["O", "2a", 0.046, 0.4688, 0.3573], ["O", "2a", 0.1431, 0.305, 0.6476], ["O", "2a", 0.175, 0.19, 0.165], ["O", "2a", 0.2235, 0.0169, 0.449], ["O", "2a", 0.3886, 0.3361, 0.4132], ["O", "2a", 0.4436, 0.215, 0.0086], ["O", "2a", 0.5855, 0.2795, 0.667], ["O", "2a", 0.6393, 0.008, 0.3497], ["O", "2a", 0.6405, 0.4711, 0.9713], ["O", "2a", 0.7981, 0.164, 0.1148], ["O", "2a", 0.8945, 0.2477, 0.8301], ["O", "2a", 0.9347, 0.1291, 0.4134]], "relaxed_in": "r²SCAN+U (U = 2.5 eV on Fe)", "starting_structure": "a calculated one from the Materials Project"}, "ground_state": {"method": "r²SCAN+U", "program": "dft", "energy_above_hull_meV_per_atom": 1, "magnetic_order": "antiferromagnetic"}, "notes_on_the_results": {"notes": ["Every transition is moved up by 0.96 eV, which makes the least direct gap 3.50 eV, as in HSE06. The band gap in HSE06 is 3.48 eV, and without phonons nothing is absorbed between the two.", "The transition across r²SCAN+U's least direct gap, at a point near k = (0.13, 0.04, 0.2), is weak: its Kane energy 2|p|²/m is 0.03 eV, as a mean over polarisations. That is summed over the 2 transitions within about 0.03 eV of the lowest. The first transition at that point whose mean Kane energy is 1 eV or more lies 2.99 eV higher.", "The polarisations' onsets lie close together: their spread, from where one reaches 1 per μm to where all do, is 0.02 eV.", "Up to 11 eV, the mean ε₂, smoothed, has a peak of 3.7 at 7.8 eV."]}, "run_times": {"this_property": ["HSE06 single point with band energies (38 atoms, 3×3×3 k-mesh, bands at 9 k-points, spin-polarised): 4.1 min on 32 vCPUs (AMD EPYC).", "r²SCAN+U single point with independent-particle optics, 2 runs (38 atoms, 90 k-points, spin-polarised): 4.8 min (1 k-point for the optics, 80 empty bands) and 74 min (134 empty bands) on 16 vCPUs (AMD EPYC).", "Together these used 23 vCPU-hours."]}}